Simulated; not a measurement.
{"formula": "Cs2NiAtO6", "space_group": "C2/m", "property": "Bader charges", "method": {"name": "r²SCAN+U (U = 2.4 eV on Ni), with Bader's analysis of the density", "program": "our DFT code", "known_error": "In our tests on over 100 crystals, our DFT code's and VASP's mean charges of an element differed by 0.01 e in the median, and by about 0.3 e at most, in perchlorates, where our DFT code's match a calculation with all the electrons."}, "notes": ["A Bader charge is not an oxidation state: in a salt it's usually smaller, and in an alloy it also counts how the atoms share the space.", "Our own script averages the atoms' charges, and gives any maximum of the density on a bond between two like atoms of a non-metal or metalloid to those atoms.", "The values leave out spin–orbit coupling.", "The remaining notes are on the crystal's structure and ground state.", "Nearly all the compounds of At from which the hull is built are copies of like elements' compounds, so a missing competing phase is likelier than usual.", "Spin–orbit coupling, left out unless a result names it, is strong in At. In our r²SCAN tests it raised four astatides' formation energies by 0.2 eV per At atom, lowered KAtF₄'s by as much, and narrowed the astatides' gaps by up to 0.9 eV.", "In our tests on oxides, the gap in r²SCAN with a U missed measured ones by 0.5 eV on average, and was about as often too wide as too narrow.", "r²SCAN+U can choose the wrong magnetic order, or give one to a crystal that really has none.", "With a U, an order of the d orbitals can distort a crystal far more than it really does."], "structure": {"cell": {"a": 11.314, "b": 6.443, "c": 5.332, "beta": 91.67}, "sites": [["Cs", "4i", 0.3285, 0, 0.8118], ["Ni", "2a", 0, 0, 0], ["At", "2c", 0, 0, 0.5], ["O", "4i", 0.143, 0, 0.2962], ["O", "8j", 0.0599, 0.1989, 0.7704]], "relaxed_in": "r²SCAN+U (U = 2.4 eV on Ni)", "starting_structure": "a guess, made by putting other elements into another crystal's structure, with its cell estimated from like compounds, by learned potentials and a fit to DFT's volumes"}, "values": {"mean_charges_e": {"Cs": 0.9, "Ni": 1.38, "At": 3.16, "O": -1.06}, "mean_basin_volumes_Å3": {"Cs": 36.0, "Ni": 8.3, "At": 12.1, "O": 16.9}}, "ground_state": {"method": "r²SCAN+U", "program": "our DFT code", "energy_above_hull_meV_per_atom": 142, "magnetic_order": "antiferromagnetic"}, "notes_on_the_results": {"notes": ["The remaining notes are on the crystal's structure and ground state.", "The crystal's relaxation began in space group P-3m1 with 10 atoms in the primitive cell, and didn't keep that symmetry."]}, "run_times": {"this_property": ["Our DFT code, r²SCAN+U single point with Bader charges (20 atoms, 96 k-points, spin-polarised): 44 s on 16 vCPUs (Intel Xeon)."]}}